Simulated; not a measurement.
{"formula": "Ca2Al2O5", "space_group": "Ima2", "property": "point defect", "of": {"defect": "Mg on Al's site", "site": ["Al", "4a", 0, 0, 0.4936]}, "method": {"name": "HSE06 supercell at one k-point, with the atoms relaxed from where r²SCAN left them after a search in PBEsol, and corrected for its size", "program": "VASP 6.6.1, with our DFT code for the band gap and the permittivities, and pydefect 0.10.1 for the correction", "known_error": "Only two deep acceptors' levels were checked, which were 0.06 and 0.13 eV deeper than measured; it binds localised holes less deeply than our study in r²SCAN, by up to 2 eV in the widest gaps; those tests had no relaxation in the hybrid."}, "notes": ["Each charge's spin was chosen at a k-point that splits degenerate levels, and in PBEsol unless another came close there, so a higher one may be the true one. Only the nearest neighbours are listed, so longer bonds may be left out. An element's sites are numbered in the order in which the structure lists them.", "The remaining notes are on the crystal's structure and ground state.", "The measured crystal that matches it was made under high pressure, and may be only metastable at normal pressure.", "The gap in r²SCAN is typically 20 to 30% too narrow, by our tests."], "caution": "Some of these results are doubtful; see the notes after them.", "values": {"host_band_gap_eV": 5.35, "stable_charges": null, "transition_levels": [{"charges": "+1/0", "above_valence_band_eV": null, "below_conduction_band_eV": null}, {"charges": "0/-1", "above_valence_band_eV": null, "below_conduction_band_eV": null}]}, "structure": {"cell": {"a": 14.374, "b": 5.404, "c": 5.228}, "sites": [["Ca", "8c", 0.1074, 0.0245, 0], ["Al", "4a", 0, 0, 0.4936], ["Al", "4b", 0.25, 0.5744, 0.0427], ["O", "4b", 0.25, 0.6365, 0.3791], ["O", "8c", 0.0104, 0.7477, 0.2447], ["O", "8c", 0.1412, 0.0562, 0.4792]], "relaxed_in": "r²SCAN", "starting_structure": "a measured one from the Crystallography Open Database"}, "ground_state": {"method": "r²SCAN", "program": "our DFT code", "energy_above_hull_meV_per_atom": 0, "magnetic_order": "none"}, "notes_on_the_results": {"notes": ["Charges from +1 to −1 were calculated, in a supercell of 90 atoms whose images lie 11.0 Å apart. There, at one mean-value k-point, away from Γ, VASP relaxed 37 defect structures with PBEsol, and then, with r²SCAN, the best at each charge that the defect held. A relaxation stops, often at its first step in the second functional, once it is predicted to gain under 4 meV more in the first or 8 meV in the second, and that gain is counted. One that runs out of steps may have up to 50 meV left. The size correction (after Kumagai and Oba) uses a static permittivity of 9.8 to 14.3 by axis. Each of two sites of Al had its own search through the charges. The numbers here are for the site Al1, on which the defect costs least in r²SCAN, to within 0.05 eV, at a charge of 0.", "VASP then relaxed the perfect cell and four of the defect's structures in HSE06, on the same lattice. The perfect cell's atoms moved by up to 0.01 Å, which gained 0.01 eV, and the defect's structures were given the same moves beforehand. The valence-band top is the perfect cell's highest level, moved by r²SCAN's step from its k-point to the true top. The gap of 5.35 eV is HSE06's by our DFT code on r²SCAN's structure, plus the 0.05 eV by which relaxing widened it at the cell's k-point.", "With r²SCAN, VASP also ran the states that are stable or nearly so in a larger supercell, of 216 atoms whose images lie 14.4 Å apart, but at a charge of 0, a carrier that was held in the first cell didn't stay localised there. So they all keep the first cell's energies, of which that state's is less sure than usual.", "As the Fermi level rises through the gap, the defect's charge seems to go from +1 to 0, then −1. (+1/0) isn't settled: at a charge of 0, the study in r²SCAN, with self-interaction taken out, traps its hole, and the hybrid binds it less than that study does, and by under 0.6 eV if at all, starting from a structure from that study. The charge of +1 may not be stable at all, since the state at a charge of 0 may lie lower. (0/−1) isn't settled: at a charge of 0, the study in r²SCAN, with self-interaction taken out, traps its hole, and the hybrid binds it less than that study does, and by under 0.6 eV if at all, starting from a structure from that study. Whatever that state's energy, the charges +1 and −1 cross 0.32 eV above the valence-band top and 5.03 eV below the conduction-band bottom, so the acceptor level is at least that deep.", "Counting from the valence-band top, the study from r²SCAN's energies, in HSE06's gap of 5.30 eV on r²SCAN's structure, has (0/−1) at 1.02 eV. That study's energy at a charge of 0 isn't plain r²SCAN's, whose self-interaction tends to spread a carrier. The trapped hole's energy is taken from its orbital, as calculated in the same structure without that carrier. Not all of that study's levels are settled.", "At a charge of −1, it has 6 O at 1.98 to 2.20 Å, where Al had 6 O at 1.88 to 2.06 Å. At a charge of +1, with two unpaired electrons and 83% of the atoms' spin on four O, it has 6 O at 1.95 to 2.18 Å, where Al had 6 O at 1.88 to 2.06 Å.", "The defect's own relaxation in HSE06 gained 0.32 eV at +1 and 0.00 eV at −1. With self-interaction taken out, the study in r²SCAN traps a hole 1.02 eV from the valence-band top, at a charge of 0. Methods can differ by half an eV or more on such a carrier, even on one structure.", "The levels on the other site are only for information, and are from r²SCAN's energies, counted from HSE06's valence-band top. On Al2 it costs 0.31 eV more in mid-gap, and has (0/−1) at 0.79 eV.", "These further numbers aren't settled. A state at a charge of 0 isn't counted, since a carrier is bound less than in r²SCAN with its self-interaction taken out. If it is counted, then by HSE06's own states, at +1, 0 and −1, (+1/0) lies 0.18 eV above the valence-band top, and (0/−1) lies 0.45 eV above the valence-band top.", "No starting structure put a second hole into the first one's distortion, so a state with two may lie lower than any here, which would deepen its level or add one.", "HSE06 often makes so wide a gap too narrow, by a few tenths of an eV or, in the widest, by over 2 eV, so levels may lie further from one edge or both than is given, and one just inside the true gap may be missed."]}, "run_times": {"this_property": ["Our DFT code, r²SCAN single point (18 atoms, 72 k-points): 12 s on 4 vCPUs (AMD EPYC).", "Our DFT code, HSE06 single point with band energies (18 atoms, 32 k-points, bands at 2 k-points): 44 s on 16 vCPUs (AMD EPYC).", "Our DFT code, r²SCAN single point with band energies (18 atoms, 128 k-points, bands at 4 k-points): 16 s on 4 vCPUs (AMD EPYC).", "Our DFT code, r²SCAN DFPT Γ-point phonons, permittivity and Born charges with their ground state (18 atoms, 72 k-points, further k-points of its own for the field's response): 36 s on 16 vCPUs (AMD EPYC).", "pydefect, finite-size charge corrections, 53 runs: 2 to 4 s each on 4 vCPUs (AMD EPYC), summing to 2.4 min.", "Its runs, timed or not, include those on the perfect crystal, and the semilocal search for the defect's structures."]}}